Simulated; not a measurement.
{"fragment": "Ni(Me-amd)", "formula": "NiC4H9N2", "abbreviations": {"Me-amd": "N,N'-dimethylacetamidinate, C4H9N2"}, "face": "NiSi(010)", "about": "Part of a network of reactions for the thermal atomic layer deposition of NiSi on itself. The slab was cut from the crystal at rev-vdW-DF2's lattice (a = 5.156, b = 3.364, c = 5.600 Å), and is 6.7 Å thick, with its lowest 40% of atoms held and Ni and Si outermost. In rev-vdW-DF2 its surface energy is 16% above that of the lowest face that was tried, (111), at chemical potentials midway between those of the film's equilibria with its two neighbouring solids. In rev-vdW-DF2's tests of this slab with Cl, CO and an adatom, a finer k-mesh than the energies' moved an energy of adsorption by up to 0.01 eV (0.9%), a wider cell (where the site was the same) by 0.05 eV (3.9%), and more held layers by 0.03 eV (2.3%), where the percentages are of those energies' mean size. Large adsorbates in the wide cell also shift the top atoms sideways, by up to 0.5 Å, which those tests don't cover. ", "method": "Plane-wave PAW DFT. rev-vdW-DF2 made the structures and vibrations, from starts that learned potentials proposed, and r²SCAN+rVV10, optB88-vdW and RPBE are single points on those structures. optB88-vdW is close kin to rev-vdW-DF2, so their agreement shows little, and RPBE has no dispersion, so it binds large fragments too weakly. A star marks what is adsorbed. Each fragment is alone in its cell on a clean face, where a film that grows is crowded and rough. Energies are electronic, with no zero-point energy unless they say so. The slab is Ni40Si40, with its lowest 32 atoms held, in a cell of 1.16 nm² by 25 Å, with a dipole correction. Its k-mesh is 2×2 shifted for structures and 3×3 shifted for energies, which are extrapolated from a Gaussian smearing of 0.2 eV. Each energy had a search for lower electronic states. rev-vdW-DF2's also tested for a magnet, and the other methods have spin only where it found one. Free molecules and solids were relaxed in rev-vdW-DF2 too, in cells and meshes of their own, and each method has one cutoff for them and the slab. Atoms count as bonded within 1.22 times the sum of their covalent radii plus 0.1 Å, and hollows of different stacking aren't told apart. Wavenumbers are with the slab held still, so by the reduced mass the stretch of a bond to one of its atoms is too low, by up to about half where that atom is much the lighter.", "search": "The learned potential PET-MAD relaxed 112 starts, which were made by docking it at random sites. It then tried 96 changes to the lowest. Another learned potential relaxed 144 more starts. DFT relaxed 5 of the proposed structures.", "known_errors": ["Against 9 binding energies of H, O and small molecules on Ru, Rh and Ir, derived from measurements, the mean absolute error was 0.33 eV (29% of the mean size) in rev-vdW-DF2, 0.49 (43%) in r²SCAN+rVV10, 0.33 (29%) in optB88-vdW and 0.29 (25%) in RPBE. In rev-vdW-DF2, all of them were too strong. RPBE's error is mostly that of NH₃ and two alkanes, which it binds too weakly or not at all. In rev-vdW-DF2, 7 differences between them of over 0.2 eV (0.61 on average) were 25% off, and 100% had the right sign. So rev-vdW-DF2 missed our pass mark (0.2 eV and 25%, with differences under 50% off and 85% right in sign). Trends between faces are barely tested. No measured case had a halogen, a precursor or a large ligand, or was on Mo or a compound.", "In all 26 whole reactions that were checked against tabulated enthalpies (of metal halides, carbonyls and RuO₄), all four methods put the way from the gaseous precursor to the film too far uphill, by a mean 1.6 to 1.9 eV a molecule (47% to 57% of the mean size). Their spread doesn't show this error, and how it's shared among the steps is unknown.", "A random 75 early fragments were searched again, about three times as hard and from another seed. In rev-vdW-DF2 that found a state over 0.1 eV lower (3% of a mean formation energy) in 6 of them, by at most 0.8 eV. The larger ones among them had had about 50 to 65 starts on PET-MAD, where later ones have 112."], "first_starts_that_became_something_else_on_PET-MAD": {"Ni* + Me-amd*": 3}, "formation_energy_eV": {"reaction": "Ni(solid) + 4 CH4(g) + 2 NH3(g) → Ni(Me-amd)* + 6.5 H2(g)", "rev-vdW-DF2": 2.0, "r²SCAN+rVV10": 2.24, "optB88-vdW": 1.95, "RPBE": 4.08, "range": "2.13 eV, 83% of their mean size (0.29 eV without RPBE)", "signs": "agree"}, "in_rev-vdW-DF2": {"bonded": "Ni to 4 Ni and 3 Si; N to 1 Si; N to 1 Ni", "bonds_to_the_slab_Å": {"Ni1–Si(s)": [2.19, 2.2, 2.35], "Ni1–Ni(s)": [2.4, 2.57, 2.63, 2.68], "N6–Si(s)": [1.85], "N12–Ni(s)": [2.05]}, "own_bonds_Å": {"C2–N6": 1.46, "N6–C7": 1.34, "C7–C8": 1.5, "Ni1–N12": 2.04, "C7–N12": 1.35, "N12–C13": 1.48}, "bader_charge_e": -0.86, "bader_charges_e": {"Ni1": -0.2, "C2": 0.33, "N6": -1.41, "C7": 0.97, "C8": 0.02, "N12": -1.08, "C13": 0.31}, "work_function_eV": {"clean": 5.01, "with_it": 3.67}, "d_band_centre_of_the_bonded_atoms_when_clean_eV": -2.02, "largest_move_of_a_slab_atom_Å": 0.4, "poses_and_their_eV_above_it_on_the_structures_mesh": [["Ni to 4 Ni and 3 Si; N to 1 Si; N to 1 Ni", 0.0], ["Ni to 4 Ni and 3 Si; N to 1 Si; N to 1 Ni", 0.08], ["Ni to 3 Ni and 4 Si; N to 1 Si", 0.09], ["Ni to 4 Ni and 4 Si; N to 1 Si (×2)", 0.19]], "structure_Å": "Ni1 0.00 0.00 0.48; C2 -0.87 -4.10 2.54; H3 -0.65 -5.03 2.01; H4 -1.96 -3.96 2.56; H5 -0.49 -4.21 3.57; N6 -0.19 -3.00 1.85; C7 0.17 -1.91 2.54; C8 -0.31 -1.73 3.95; H9 -1.30 -2.19 4.09; H10 0.38 -2.20 4.67; H11 -0.39 -0.67 4.20; N12 0.98 -0.99 1.96; C13 1.63 -0.04 2.89; H14 0.92 0.68 3.33; H15 2.16 -0.58 3.70; H16 2.37 0.53 2.32; Si(s) 1.09 0.02 -1.61; Ni(s) -0.55 -1.57 -1.56; Ni(s) -1.16 1.01 -1.58; Si(s) 0.15 2.14 0.06; Si(s) -2.08 -0.58 0.03; Ni(s) 1.91 -1.43 0.19; Ni(s) 2.36 1.13 -0.14; Si(s) 0.33 -3.10 0.07"}, "run_times": ["a search for a fragment's poses with the learned potential PET-MAD (96 atoms): 1,004 s on 16 vCPUs (AMD EPYC).", "relaxations with a learned potential, and not DFT (96 atoms): 31 s on one shared H100.", "rev-vdW-DF2 relaxation of a slab, 6 runs (80 to 96 atoms): 40 to 823 s each on 16 vCPUs (AMD EPYC, Intel Xeon).", "rev-vdW-DF2 single point on a slab, with a search for lower electronic states, 4 runs (80 to 96 atoms): 38 to 616 s each on 16 vCPUs (AMD EPYC, Intel Xeon).", "r²SCAN+rVV10 single point on a slab, with a search for lower electronic states, 2 runs (80 to 96 atoms): 165 to 477 s each on 16 vCPUs (AMD EPYC, Intel Xeon).", "optB88-vdW single point on a slab, with a search for lower electronic states, 2 runs (80 to 96 atoms): 35 to 67 s each on 16 vCPUs (AMD EPYC, Intel Xeon).", "RPBE single point on a slab, with a search for lower electronic states, 2 runs (80 to 96 atoms): 28 to 68 s each on 16 vCPUs (AMD EPYC).", "rev-vdW-DF2 force constants of an adsorbate by finite differences in the DFT code, 3 runs (96 atoms): 655 to 1,206 s each on 16 vCPUs (AMD EPYC, Intel Xeon)."]}